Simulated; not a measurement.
{"formula": "Pr2Re3Si5", "space_group": "P4/mnc", "property": "relaxed structure and formation energy", "method": {"name": "r²SCAN", "program": "our DFT code", "known_error": "On compounds of trivalent lanthanides with 4f in the core in our tests, it missed measured volumes by 1.5% and five formation enthalpies by 0.1 eV per atom on average. Its competing phases and elements may have used any of our builds. Put on one zero, their energies agreed within 0.13 meV per atom in nine of ten, but about one magnetic run in fifty ended in another state."}, "notes": ["A learned potential took the relaxation's first steps, and DFT finished it. No distortion of lower symmetry was looked for, except any that an order of spins or orbitals brings, so the crystal may be unstable against one.", "The values with spin–orbit coupling rest on a further run, with no atom moved. All the others leave it out. In our tests on six compounds, our DFT code and VASP differed by 0.01 eV per atom on average in the coupling's effect on the formation energy. The coupling's change in the states at the Fermi level is from a coarse mesh of k-points, which in our tests left it up to 0.06 per eV per atom off.", "The hull is built from a list of measured and predicted phases of these elements, in the same method. Most of those were relaxed by a learned potential and then loosely by DFT, which in a few left the potential's cell as it was.", "The states at the Fermi level are averaged over about 0.1 eV.", "A label such as Re1 counts that element's sites, in the structure's order.", "The formation energy is relative to double hcp Pr, hcp Re and diamond Si.", "Our list of phases has no other structure of this formula, so none was compared.", "Pr is calculated as trivalent, with its 4f electrons held in the core, so their moment and levels are left out. Its PAW file is pslibrary's, regenerated with an added f projector that was set by agreement with VASP.", "Holding 4f in the core leaves false steps in formation energy from one lanthanide to the next. The energy above the hull mostly cancels these steps. A frozen 4f shell overstates the lanthanides' contraction.", "Its values with spin–orbit coupling are our DFT code's without it, plus the changes that VASP finds in r²SCAN, since our DFT code can't add it with our PAW files that hold 4f electrons in the core."], "structure": {"cell": {"a": 11.006, "c": 5.772}, "sites": [["Pr", "8h", 0.0773, 0.2361, 0], ["Re", "4d", 0, 0.5, 0.25], ["Re", "8h", 0.3508, 0.6262, 0], ["Si", "4e", 0, 0, 0.2742], ["Si", "8g", 0.171, 0.671, 0.25], ["Si", "8h", 0.1826, 0.4784, 0]], "relaxed_in": "r²SCAN", "before_relaxation": {"source": "a calculated one from the Materials Project", "space_group": "P4/mnc", "cell": {"a": 11.002, "c": 5.781}, "sites": [["Pr", "8h", 0.0775, 0.2362, 0], ["Re", "4d", 0, 0.5, 0.25], ["Re", "8h", 0.3506, 0.6265, 0], ["Si", "4e", 0, 0, 0.2746], ["Si", "8g", 0.171, 0.671, 0.25], ["Si", "8h", 0.1824, 0.4784, 0]]}}, "values": {"formation_energy_eV_per_atom": -0.574, "energy_above_hull_meV_per_atom": 3, "band_gap_eV": 0.0, "states_at_fermi_level_per_eV_per_atom": 0.37, "unenhanced_sommerfeld_coefficient_mJ_per_K2_per_mol_of_atoms": 0.88, "density_g_per_cm3": 9.32, "volume_Å3_per_atom": 17.48, "magnetic_order_without_4f_moments": "none", "formation_energy_with_spin_orbit_eV_per_atom": -0.563, "band_gap_with_spin_orbit_eV": 0.0, "states_at_fermi_level_with_spin_orbit_per_eV_per_atom": 0.38, "dimensions_of_bonding": 3, "is_polar": false, "nearest_neighbours_Å": {"Re–Si": 2.46, "Pr–Si": 2.91}, "neighbours": {"Pr": "9 Si at 2.91 to 3.25 Å, 7 Re at 3.23 to 3.78 Å and 2 Pr at 3.87 Å", "Re1": "6 Si (4 at 2.49 and 2 at 2.66 Å), 2 Re at 2.89 Å and 4 Pr at 3.35 Å", "Re2": "6 Si at 2.46 to 2.53 Å, 2 Re at 3.04 Å and 3 Pr (2 at 3.23 and 1 at 3.50 Å)", "Si1": "4 Re at 2.51 Å, 1 Si at 2.61 Å and 4 Pr at 3.16 Å", "Si2": "3 Re (2 at 2.50 and 1 at 2.66 Å), 4 Si (2 at 2.57 and 2 at 2.89 Å) and 4 Pr (2 at 3.21 and 2 at 3.25 Å)", "Si3": "4 Re (1 at 2.46, 2 at 2.49 and 1 at 2.53 Å), 2 Si at 2.57 Å and 3 Pr (1 at 2.91 and 2 at 3.08 Å)"}, "lowest_mixture_of_other_formulas": [{"formula": "PrRe2Si2", "space_group": "Imma", "share_of_atoms": 0.515, "formation_energy_eV_per_atom": -0.57, "structure_is_by_analogy": true}, {"formula": "Re4Si7", "space_group": "Cm", "share_of_atoms": 0.259, "formation_energy_eV_per_atom": -0.421, "structure_is_from": "the Materials Project"}, {"formula": "Pr3Si4", "space_group": "Immm", "share_of_atoms": 0.227, "formation_energy_eV_per_atom": -0.771, "structure_is_from": "Alexandria"}], "energy_above_that_mixture_meV_per_atom": 3}, "measured": ["The measured magnetic order of its Pr atoms is antiferromagnetic, at 2 K, by magnetic susceptibility and magnetisation, on a single crystal (Sanki et al., arXiv:2111.12597, 2021). The calculation holds the 4f electrons of Pr in the core, and so leaves out their moments.", "The measured Néel temperature of its Pr atoms is 9 K, by heat capacity, on a single crystal (Sanki et al., arXiv:2111.12597, 2021). The calculation holds the 4f electrons of Pr in the core, and so leaves out their moments.", "The measured direction of the moments of its Pr atoms is along c, at 2 K, by magnetic susceptibility and magnetisation, on a single crystal (Sanki et al., arXiv:2111.12597, 2021). The calculation holds the 4f electrons of Pr in the core, and so leaves out their moments.", "A real order can be non-collinear, or repeat over a longer distance than any of the few arrangements that are calculated."], "notes_on_the_results": {"notes": ["The relaxed crystal is itself among the listed phases, one from the Materials Project, and the Materials Project or the COD lists a sample in its space group.", "No lower state came from starting with parallel or opposed spins."]}, "run_times": {"relaxation_and_ground_state": ["The learned potential PET-OMat, first guess at the structure, which DFT may not use (40 atoms): 9 s on 4 vCPUs (AMD EPYC).", "Our DFT code, r²SCAN single point (40 atoms, 12 k-points, spin-polarised): 42 s on 4 vCPUs (AMD EPYC).", "Our DFT code, r²SCAN single point, 11 runs: from 10 s (40 atoms, 54 k-points, light settings) to 52 s (80 atoms, 36 k-points, spin-polarised, light settings) on 16 vCPUs (AMD EPYC), summing to 4.6 min.", "Our DFT code, r²SCAN relaxation (40 atoms, 72 k-points, 6 steps): 40 s on 16 vCPUs (AMD EPYC).", "Our DFT code, r²SCAN single point with band energies (40 atoms, 72 k-points, bands at 60 k-points): 37 s on 16 vCPUs (AMD EPYC)."]}}